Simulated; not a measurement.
{"series": "Au on Cd's site in different crystals", "what_changes": "the host, in order of its band gap", "about": "These values are gathered from the members' own records, and the series may have further members that aren't given here. A pair of members is compared in the methods that have both. The methods disagree on it if two put it in opposite orders, each by more than any stated margin, and it's otherwise too close to tell if one is within that margin. Signs are counted likewise. A percentage is null where the mean size is within the margin. Agreement between methods doesn't show that they're right.", "quantities": [{"quantity": "the donor level, at which it stops being positive, in eV below the conduction-band bottom", "methods_and_checks": ["Each member is one guest atom in a supercell at one k-point, corrected for the cell's size, and usually by a larger cell in r²SCAN, which in narrow gaps has four. With VASP its structures were searched for in PBEsol and relaxed in r²SCAN, with rVV10 where that is named. The hybrids HSE06 and DD-RSH-CAM, in our DFT code, start mainly from those and from each other's, and r²SCAN's levels are set against HSE06's band edges, so the three aren't independent. Spin–orbit coupling is left out. Where an element has several sites, members may be on different ones. A value that isn't settled is left out, and the members' own records have further doubts. On 104 measured levels r²SCAN was 14% of the gap off on average, which passed our mark. It missed on 3d metals on a site and in Ge. On 105 measured levels HSE06 was 13% of the gap off on average, which passed our mark. It missed on 3d metals on a site, on interstitials and in Ge. On 98 measured levels DD-RSH-CAM was 16% of the gap off on average, which passed our mark. It missed on 3d metals on a site, on interstitials, in Ge, on single acceptors, on interstitial hydrogen and on 3d metals. The tests of the method as it's run here weren't blind: the calculation, and our rules for which values count, were refined after results on those cases had been seen, though nothing was fitted to them. In earlier blind tests against measurement, all three passed our mark on hydrogen and missed it on single donors, and r²SCAN passed it on 3d metals and missed it on single acceptors. A level in the gap is never negative, so the tally of signs says nothing here."], "members": [{"member": "CdSe (P6_3mc)", "note": "None is counted, though there may be one, in r²SCAN+rVV10 and HSE06. It isn't settled in DD-RSH-CAM."}, {"member": "CdTe (F-43m)", "note": "None is counted, though there may be one, in each method."}, {"member": "CdS (F-43m)", "note": "It is (+2/0) in HSE06 and DD-RSH-CAM. It isn't settled in r²SCAN.", "HSE06": 1.78, "DD-RSH-CAM": 2.02}, {"member": "CdS (P6_3mc)", "note": "It is (+2/0) in HSE06 and DD-RSH-CAM. None is counted, though there may be one, in r²SCAN+rVV10.", "HSE06": 2.02, "DD-RSH-CAM": 2.25}, {"member": "Mg3CdTe4 (P-43m)", "note": "None is counted, though there may be one, in r²SCAN+rVV10 and HSE06. It isn't settled in DD-RSH-CAM."}], "agreement": {"margin": 0.05, "DD-RSH-CAM against HSE06": {"on_each_member's_sign": {"agree": 2, "disagree": 0}, "on_each_pair's_order": {"agree": 1, "disagree": 0}, "mean_difference": 0.235, "mean_absolute_difference_as_percent_of_the_mean_size": 12.4, "mean_absolute_difference_in_changes_between_members_as_percent_of_their_mean_size": 4.2}}}, {"quantity": "the acceptor level, at which it turns negative, in eV above the valence-band top", "methods_and_checks": ["Each member is one guest atom in a supercell at one k-point, corrected for the cell's size, and usually by a larger cell in r²SCAN, which in narrow gaps has four. With VASP its structures were searched for in PBEsol and relaxed in r²SCAN, with rVV10 where that is named. The hybrids HSE06 and DD-RSH-CAM, in our DFT code, start mainly from those and from each other's, and r²SCAN's levels are set against HSE06's band edges, so the three aren't independent. Spin–orbit coupling is left out. Where an element has several sites, members may be on different ones. A value that isn't settled is left out, and the members' own records have further doubts. On 104 measured levels r²SCAN was 14% of the gap off on average, which passed our mark. It missed on 3d metals on a site and in Ge. On 105 measured levels HSE06 was 13% of the gap off on average, which passed our mark. It missed on 3d metals on a site, on interstitials and in Ge. On 98 measured levels DD-RSH-CAM was 16% of the gap off on average, which passed our mark. It missed on 3d metals on a site, on interstitials, in Ge, on single acceptors, on interstitial hydrogen and on 3d metals. The tests of the method as it's run here weren't blind: the calculation, and our rules for which values count, were refined after results on those cases had been seen, though nothing was fitted to them. In earlier blind tests against measurement, all three passed our mark on hydrogen and missed it on single donors, and r²SCAN passed it on 3d metals and missed it on single acceptors. A level in the gap is never negative, so the tally of signs says nothing here."], "members": [{"member": "CdSe (P6_3mc)", "note": "It rests on a trapped carrier's orbital in r²SCAN+rVV10. It isn't settled in DD-RSH-CAM.", "r²SCAN+rVV10": 0.93, "HSE06": 0.69}, {"member": "CdTe (F-43m)", "note": "It rests on a trapped carrier's orbital in r²SCAN+rVV10.", "r²SCAN+rVV10": 0.56, "HSE06": 0.38, "DD-RSH-CAM": 0.49}, {"member": "CdS (F-43m)", "note": "It isn't settled in r²SCAN.", "HSE06": 0.91, "DD-RSH-CAM": 1.22}, {"member": "CdS (P6_3mc)", "note": "It rests on a trapped carrier's orbital in r²SCAN+rVV10.", "r²SCAN+rVV10": 1.09, "HSE06": 0.91, "DD-RSH-CAM": 1.23}, {"member": "Mg3CdTe4 (P-43m)", "note": "It rests on a trapped carrier's orbital in r²SCAN+rVV10. It isn't settled in DD-RSH-CAM.", "r²SCAN+rVV10": 1.12, "HSE06": 0.78}], "agreement": {"margin": 0.05, "all methods": {"on_each_member's_sign": {"agree": 5, "disagree": 0}, "on_each_pair's_order": {"agree": 6, "disagree": 0, "too_close_to_tell": 2}}, "r²SCAN+rVV10 against HSE06": {"on_each_member's_sign": {"agree": 4, "disagree": 0}, "on_each_pair's_order": {"agree": 5, "disagree": 0, "too_close_to_tell": 1}, "mean_difference": 0.235, "mean_absolute_difference_as_percent_of_the_mean_size": 34.1, "mean_absolute_difference_in_changes_between_members_as_percent_of_their_mean_size": 32.1}, "DD-RSH-CAM against HSE06": {"on_each_member's_sign": {"agree": 3, "disagree": 0}, "on_each_pair's_order": {"agree": 2, "disagree": 0, "too_close_to_tell": 1}, "mean_difference": 0.247, "mean_absolute_difference_as_percent_of_the_mean_size": 33.6, "mean_absolute_difference_in_changes_between_members_as_percent_of_their_mean_size": 39.6}}}, {"quantity": "formation energy from the elements at 0 K, with the Fermi level in mid-gap, in eV", "methods_and_checks": ["The guest comes from its element at 0 K, and any atom that it replaces returns to its own, so no compound limits their chemical potentials. The Fermi level is in the middle of HSE06's gap, and each method has its own lowest charge there. The elements have r²SCAN's structures and magnetic orders in each method, but for weak moments and moves worth under 0.05 eV, and any change that r²SCAN found in a larger supercell is added in each. Unless it's noted otherwise, the r²SCAN and rev-vdW-DF2 values are VASP's, shifted by our DFT code's difference from it on single points in r²SCAN. The HSE06 value comes from the same code and supercells as its levels, with no dispersion forces. The rev-vdW-DF2 value comes from single points in VASP on r²SCAN's structures and spins, at each charge within 0.5 eV of the lowest in r²SCAN. HSE06's and rev-vdW-DF2's formation energies haven't been checked against measurements."], "members": [{"member": "CdSe (P6_3mc)", "note": "The charge in mid-gap is 0 in r²SCAN+rVV10, −1 in HSE06.", "r²SCAN+rVV10": 2.51, "HSE06": 2.46}, {"member": "CdTe (F-43m)", "r²SCAN+rVV10": 1.65, "HSE06": 1.45, "rev-vdW-DF2": 1.39}, {"member": "CdS (F-43m)", "HSE06": 2.71}, {"member": "CdS (P6_3mc)", "r²SCAN+rVV10": 2.7, "HSE06": 2.65, "rev-vdW-DF2": 2.46}, {"member": "Mg3CdTe4 (P-43m)", "r²SCAN+rVV10": 1.75, "HSE06": 1.49, "rev-vdW-DF2": 1.5}], "agreement": {"margin": 0.1, "all methods": {"on_each_member's_sign": {"agree": 4, "disagree": 0}, "on_each_pair's_order": {"agree": 5, "disagree": 0, "too_close_to_tell": 1}}, "r²SCAN+rVV10 against HSE06": {"on_each_member's_sign": {"agree": 4, "disagree": 0}, "on_each_pair's_order": {"agree": 5, "disagree": 0, "too_close_to_tell": 1}, "mean_difference": 0.14, "mean_absolute_difference_as_percent_of_the_mean_size": 7.0, "mean_absolute_difference_in_changes_between_members_as_percent_of_their_mean_size": 17.1}, "rev-vdW-DF2 against HSE06": {"on_each_member's_sign": {"agree": 3, "disagree": 0}, "on_each_pair's_order": {"agree": 2, "disagree": 0, "too_close_to_tell": 1}, "mean_difference": -0.08, "mean_absolute_difference_as_percent_of_the_mean_size": 4.7, "mean_absolute_difference_in_changes_between_members_as_percent_of_their_mean_size": 16.7}}}]}